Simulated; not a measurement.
{"formula": "FePt", "space_group": "P4/mmm", "property": "dilute substitutional solute", "of": {"solute": "P"}, "method": {"name": "r²SCAN supercell, relaxed in a fixed cell and corrected for its strain", "program": "dft", "known_error": "In pure non-magnetic metals, plain r²SCAN missed 22 measured heats of solution by 0.13 eV on average and up to 0.5, 32 changes of volume by 0.6 Å³ and up to 3.8, with transition metals' the worst, and 18 bindings with a vacancy by 0.07 eV and up to 0.2, and all three heats at saturation were 0.3 to 0.7 eV too high; no compound was checked; no magnet was checked in this functional."}, "notes": ["One atom of P took the place of one of Fe or Pt in a ferromagnetic supercell of 64 atoms that repeats every 10.7 Å, and the atoms were relaxed in the fixed cell. Each of two unlike sites was calculated.", "No site between the atoms was calculated. Each relaxation kept its starting symmetry, so a lower form with less would have been missed. Zero-point motion and the entropy of vibrations are left out.", "The values leave out spin–orbit coupling.", "The remaining notes are on the crystal's structure and ground state.", "r²SCAN can give a metal moments that are too large, or that the real one lacks, and can choose the wrong order."], "structure": {"cell": {"a": 2.732, "c": 3.726}, "sites": [["Fe", "1a", 0, 0, 0], ["Pt", "1d", 0.5, 0.5, 0.5]], "relaxed_in": "r²SCAN", "starting_structure": "a measured one from the Crystallography Open Database"}, "values": {"replaces": "Fe", "heat_of_solution_from_its_element_eV": 0.06, "chemical_potential_of_the_replaced_atom_for_that_heat_from_its_element_eV": -0.43, "heat_of_solution_at_saturation_eV": 1.14, "change_of_volume_Å3_per_solute_atom": 0.9}, "ground_state": {"method": "r²SCAN", "program": "dft", "energy_above_hull_meV_per_atom": 0, "magnetic_order": "ferromagnetic"}, "notes_on_the_results": {"notes": ["Its heat of solution on Fe is 0.06 eV, counted from black P (space group Cmce; measured enthalpies usually start from red P or else from white P, which lies higher). That is for the growth of the host that favours the solute most, with a chemical potential, counted from the element at 0 K, of −0.43 eV for Fe, in equilibrium with solid Fe₃Pt₅ from Alexandria. It would be 0.32 eV on Pt, in the growth that favours each. So those differences aren't site preferences. In a growth in which the host is poorest in Fe, the P prefers the site of Fe to that of Pt by 0.61 eV. In a growth in which the host is poorest in Pt, the P prefers the site of Pt to that of Fe by 0.10 eV. At saturation the heat on Fe is 1.14 eV, with chemical potentials, counted from the elements at 0 K, of −1.06 eV for P and −0.41 eV for Fe, in equilibrium with solid PtP₂ from the Materials Project and solid FePt₅P from OQMD. That heat depends on how stable solid FePt₅P really is, for which only a predicted structure was used. The higher that is, the less dissolves.", "Relaxing moves the nearest atoms: 8 Pt by 0.13 Å inwards on average; 4 Fe by 0.24 Å outwards on average. By the cell's stress and the host's bulk modulus, each atom of P would swell the crystal by 0.9 Å³, or 7% of a mean atom's volume. The P has next to no moment. It changes the crystal's net moment by −3.28 μB."]}, "run_times": {"this_property": ["Choice of a supercell: 3 s on 16 vCPUs (Intel Xeon).", "r²SCAN single point, 3 runs (2 atoms, 6,144 k-points, spin-polarised): 12 to 16 s each on 4 vCPUs (AMD EPYC), summing to 43 s.", "r²SCAN single point, 4 runs (64 atoms, 192 k-points, spin-polarised): 2.5 to 3.4 min each on 16 vCPUs (AMD EPYC), summing to 12 min.", "r²SCAN relaxation in a fixed cell, 4 runs (64 atoms, 16 k-points, spin-polarised): from 62 s (5 steps) to 92 s (6 steps) on 16 vCPUs (AMD EPYC), summing to 5.5 min.", "Together these used 4.6 vCPU-hours.", "Its runs, timed or not, include those on the perfect crystal, but not any shared ones behind its elements' energies and its competing phases."]}}